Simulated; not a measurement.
{"formula": "Bi(TeO3)F", "space_group": "P2_1/m", "property": "relaxed structure and formation energy", "method": {"name": "r²SCAN", "program": "dft", "known_error": "On oxides and halides in our tests, it missed measured formation enthalpies by 0.07 eV per atom and volumes by 1% on average. Its competing phases and elements may have used any of our builds. Put on one zero, their energies agreed within 0.13 meV per atom in nine of ten, but about one magnetic run in fifty ended in another state."}, "notes": ["The values with spin–orbit coupling rest on a further run, with no atom moved. All the others leave it out. In our tests on four compounds of Pb, formation energies lay 0.12 eV per atom below measured enthalpies on average without the coupling, and 0.03 below with it.", "The hull is built from a list of measured and predicted phases of these elements, in the same method. Most of those were relaxed by a learned potential and then loosely by DFT, which in a few left the potential's cell as it was.", "Without spin–orbit coupling, which lowers free atoms of Tl, Pb, Bi and Po, the cohesive energy is too high.", "A label such as O1 counts that element's sites, in the structure's order.", "With spin–orbit coupling a gap in r²SCAN is usually too narrow, so it needn't be nearer the real one than the gap without."], "values": {"formation_energy_eV_per_atom": -1.481, "energy_above_hull_meV_per_atom": 35, "cohesive_energy_eV_per_atom": 3.81, "band_gap_eV": 3.59, "gap_is_direct": false, "least_direct_gap_eV": 3.72, "density_g_per_cm3": 5.98, "volume_Å3_per_atom": 18.67, "magnetic_order": "none", "formation_energy_with_spin_orbit_eV_per_atom": -1.383, "band_gap_with_spin_orbit_eV": 3.3, "least_direct_gap_with_spin_orbit_eV": 3.43, "dimensions_of_bonding": 3, "is_polar": false, "nearest_neighbours_Å": {"Te–O": 1.87, "Bi–F": 2.17}, "neighbours": {"Bi": "2 F at 2.17 and 2.47 Å and 5 O (1 at 2.21, 2 at 2.32 and 2 at 2.72 Å)", "Te": "3 O at 1.87 Å [TeO₃ trigonal pyramid]", "O1": "1 Te at 1.87 Å and 1 Bi at 2.21 Å (Te–O–Bi 127°)", "O2": "1 Te at 1.87 Å and 2 Bi at 2.32 and 2.72 Å", "F": "2 Bi at 2.17 and 2.47 Å (159° apart)"}, "lowest_mixture_of_other_formulas": [{"formula": "Bi2Te3O8(TeO3)", "space_group": "P2_1/c", "share_of_atoms": 0.515, "formation_energy_eV_per_atom": -1.173, "structure_is_from": "the Materials Project"}, {"formula": "Bi7O5F11", "space_group": "C2", "share_of_atoms": 0.348, "formation_energy_eV_per_atom": -2.198, "structure_is_from": "the Materials Project"}, {"formula": "TeO2", "space_group": "P4_32_12", "share_of_atoms": 0.136, "formation_energy_eV_per_atom": -1.056, "structure_is_from": "the Materials Project"}], "energy_above_that_mixture_meV_per_atom": 33}, "structure": {"cell": {"a": 4.567, "b": 7.241, "c": 6.779, "beta": 87.87}, "sites": [["Bi", "2e", 0.1035, 0.25, 0.1387], ["Te", "2e", 0.7941, 0.25, 0.6446], ["O", "2e", 0.114, 0.25, 0.4638], ["O", "4f", 0.0766, 0.5668, 0.1848], ["F", "2e", 0.6337, 0.25, 0.1998]], "relaxed_in": "r²SCAN", "before_relaxation": {"source": "a calculated one, made by putting other elements into a structure from the Materials Project or the Crystallography Open Database and relaxing it with the learned potential PET-OMat", "space_group": "P2_1/m", "cell": {"a": 4.627, "b": 7.377, "c": 6.898, "beta": 96.5}, "sites": [["Bi", "2e", 0.0678, 0.25, 0.1439], ["Te", "2e", 0.8007, 0.25, 0.6298], ["O", "2e", 0.1187, 0.25, 0.4787], ["O", "4f", 0.0709, 0.5685, 0.1848], ["F", "2e", 0.5846, 0.25, 0.1836]]}}, "notes_on_the_results": {"notes": ["DFT reaches this structure both by itself and after a learned potential has taken the relaxation's first steps. No distortion of lower symmetry was looked for, except any that an order of spins or orbitals brings, so the crystal may be unstable against one.", "Through its 5 O and 2 F, Bi shares edges with 2 Bi and 1 Te, and corners with 2 Bi and 3 Te. Through its 3 O, Te shares an edge with 1 Bi, and corners with 3 Bi.", "The strongest bonds, judged by their lengths, form layers, but the longer bonds between those, of which the shortest is Bi–O at 2.72 Å, add up to enough for the network to count as three-dimensional. They wouldn't if all were about 0.1 Å longer, so calling it three-dimensional says little about how firmly the layers hold.", "The formation energy is relative to rhombohedral Bi, trigonal Te, O₂ molecules and F₂ molecules.", "The crystal lies 35 meV per atom above another structure of this formula, one built by analogy with a form of BiSeO₃F, in space group Pca2_1. That structure has a formation energy of −1.516 eV per atom and 15.2 Å³ per atom, and is listed with 24 atoms in its primitive cell. On its own mesh of k-points, that structure's gap is 3.8 eV in r²SCAN.", "No moments survive from a start with parallel spins.", "The band gap is indirect, from a point near k = (0.48, 0.47, 0.47) to the zone-boundary point k = (0.5, 0, 0.5). The least direct gap lies at the zone-boundary point k = (0.5, 0, 0.5). Here k is in the reciprocal axes of the conventional cell.", "Without spin–orbit coupling, a wide gap in r²SCAN of an oxide of Bi is typically within about 10% of the measured edge of absorption."]}, "run_times": {"relaxation_and_ground_state": ["r²SCAN single point, 3 runs (12 atoms): from 8 s (36 k-points) to 14 s (48 k-points, spin-polarised) on 4 vCPUs (AMD EPYC), summing to 34 s.", "r²SCAN relaxation, 4 runs (12 atoms): from 17 s (24 k-points, 8 steps) to 29 s (48 k-points, 10 steps) on 4 vCPUs, summing to 97 s.", "r²SCAN single point with band energies (12 atoms, 40 k-points, bands at 112 k-points): 7 s on 16 vCPUs (AMD EPYC).", "r²SCAN single point with band energies, 3 runs (12 atoms, 40 k-points): from 9 s (bands at 10 k-points) to 18 s (bands at 56 k-points) on 4 vCPUs (AMD EPYC), summing to 37 s.", "r²SCAN+SOC single point with band energies, 2 runs (12 atoms, 36 k-points): 9 s (bands at 15 k-points) and 9 s (with a search for the band edges over many further k-points) on 16 vCPUs (AMD EPYC).", "Together these used 18 vCPU-minutes."]}}